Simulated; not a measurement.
{"formula": "NbPd2Cu", "space_group": "I4/mmm", "property": "orbital make-up of the electronic states", "method": {"name": "r²SCAN, with Löwdin's projections of the states", "program": "our DFT code", "known_error": "In our tests on 61 crystals, our DFT code and VASP agreed within 0.05 eV on a centre and 1 point on a share nine times in ten, but another choice of orbitals often changes a share by 10 to 60% of itself, and typically moves a centre by 0.1 eV, or by 0.3 for an early metal's d and 0.7 for a metal's p."}, "notes": ["Our DFT code projects the states on free atoms' orbitals, made orthogonal by Löwdin's method, and our own script averages over energy, so counts and shares are approximate.", "A shell's centre is the mean energy of the middle 80% of its filled states, over all its element's atoms, and its marks are the means around their 10% and 90% points. Its count includes its share of the bonds, so a formally empty shell has one too.", "Energies are from the Fermi level, and states are counted down to −12 eV, or −17 for Nb 4d. A shell may have gaps between its marks, so its centre is a mean and needn't be a level. Weight in a distant band can pull a mark far out, and the centre too.", "Densities of states are of both spins, and are converged to about 5%, except beside narrow peaks and in dips. Those at the Fermi level are averaged over about 0.1 eV, so beside a steep edge they take in its tail.", "The rest of the states lies in shells that aren't named, such as most elements' outer s, or in no orbital, as between the atoms. Most metals' empty p shells aren't projected on, so their neighbours' counts and shares take in part of that weight."], "caution": "The crystal's structure or ground state is in some doubt; see the notes after the results.", "structure": {"cell": {"a": 3.873, "c": 7.786}, "sites": [["Nb", "2a", 0, 0, 0], ["Pd", "4d", 0, 0.5, 0.25], ["Cu", "2b", 0, 0, 0.5]], "relaxed_in": "r²SCAN", "starting_structure": "a calculated one from the Alexandria database"}, "values": {"filled_shells": {"Nb 4d": {"electrons_per_atom": 4.2, "centre_eV": -3.03, "lower_mark_eV": -5.7, "upper_mark_eV": -0.4}, "Pd 4d": {"electrons_per_atom": 9.2, "centre_eV": -4.04, "lower_mark_eV": -5.7, "upper_mark_eV": -2.2}, "Cu 3d": {"electrons_per_atom": 9.7, "centre_eV": -3.22, "lower_mark_eV": -4.7, "upper_mark_eV": -2.1}}, "states_at_the_fermi_level_per_eV_per_atom": 0.51, "mean_states_per_eV_per_atom_in_ranges_from_the_fermi_level": {"−1.5 to 0 eV": 0.42, "−0.3 to 0 eV": 0.43, "0 to 0.3 eV": 0.65, "0 to 1.5 eV": 0.86}, "shares_at_the_fermi_level_percent": {"Nb 4d": 64, "Pd 4d": 18, "Cu 3d": 5, "the rest": 13}, "states_at_the_fermi_level_per_eV_per_atom_of_its_element": {"Nb 4d": 1.32, "Pd 4d": 0.19, "Cu 3d": 0.1}}, "ground_state": {"method": "r²SCAN", "program": "our DFT code", "energy_above_hull_meV_per_atom": 40, "magnetic_order": "ferromagnetic", "kind_of_order_is_decided_in_this_method": false}, "notes_on_the_results": {"notes": ["Within 1.5 eV of the Fermi level the density of states, per eV and atom and averaged over about 0.1 eV, is highest (1.05) at +1.10 eV. Within 1.5 eV of the Fermi level it is lowest (0.38) at −0.40 eV.", "The remaining notes are on the crystal's structure and ground state.", "DFT often gives a metal weak moments that the real one lacks, so this one's may not be real."]}, "run_times": {"this_property": ["Our DFT code, r²SCAN single point with density of states, 2 runs (4 atoms, 19×19×19 k-mesh for the density of states, spin-polarised): 24 s (10×10×10 k-mesh) and 40 s (15×15×15 k-mesh) on 16 vCPUs (AMD EPYC)."]}}